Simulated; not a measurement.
{"formula": "La3Co2Zn3", "space_group": "Cmcm", "property": "electric field gradients and quadrupole couplings", "method": {"name": "r²SCAN", "program": "dft", "known_error": "In our tests on 74 crystals, none a known magnet or with a U, 83 quadrupole couplings lay typically 10% from the measured ones, but small ones can be far off, and in four salts with nearly degenerate d orbitals Fe's Mössbauer splittings were mostly 1.6 to 3 times too large."}, "notes": ["The gradients are for atoms at rest. Vzz is the tensor's principal value of largest size. A coupling is the size of eQVzz/h, for the isotope's tabulated quadrupole moment Q (Stone, IAEA, INDC(NDS)-0833, 2021). A site's number counts its element's sites in the structure's order.", "The gradients are those of the magnetic state, whose order, uneven filling of the orbitals or slight distortion can give a site a gradient or an asymmetry that the structure's symmetry forbids. Where it makes a site's atoms differ, the largest is given. An NQR line leaves out the hyperfine field of that order, which would split it.", "The remaining notes are on the crystal's structure and ground state.", "r²SCAN puts the magnetic metals Cr, Fe and Co too low in energy beside many of their compounds, so one that has been made can seem unstable, most of all where that element is among its competing phases.", "r²SCAN can give a metal moments that are too large, or that the real one lacks, and can choose the wrong order."], "caution": "Some of these results are doubtful; see the notes after them.", "structure": {"cell": {"a": 3.849, "b": 10.937, "c": 16.733}, "sites": [["La", "4c", 0, 0.1707, 0.25], ["La", "8f", 0, 0.451, 0.1047], ["Co", "8f", 0, 0.2581, 0.6168], ["Zn", "4c", 0, 0.8793, 0.25], ["Zn", "8f", 0, 0.1786, 0.0312]], "relaxed_in": "r²SCAN", "starting_structure": "a calculated one from the Alexandria database"}, "values": {"sites": {"La1": {"Vzz_1e21_V_per_m2": -5.53, "asymmetry": 0.29, "isotope": "139La", "quadrupole_coupling_size_MHz": 27.5, "highest_NQR_line_MHz": 5.85}, "La2": {"Vzz_1e21_V_per_m2": -5.08, "asymmetry": 0.63, "isotope": "139La", "quadrupole_coupling_size_MHz": 25.3, "highest_NQR_line_MHz": 5.2}, "Co": {"Vzz_1e21_V_per_m2": 2.72, "asymmetry": 0.99, "isotope": "59Co", "quadrupole_coupling_size_MHz": 27.6, "highest_NQR_line_MHz": 5.29}, "Zn1": {"Vzz_1e21_V_per_m2": -6.01, "asymmetry": 0.75, "isotope": "67Zn", "quadrupole_coupling_size_MHz": 17.7, "highest_NQR_line_MHz": 4.88}, "Zn2": {"Vzz_1e21_V_per_m2": -3.54, "asymmetry": 0.78, "isotope": "67Zn", "quadrupole_coupling_size_MHz": 10.4, "highest_NQR_line_MHz": 2.86}}}, "ground_state": {"method": "r²SCAN", "program": "dft", "energy_above_hull_meV_per_atom": 97, "magnetic_order": "antiferromagnetic"}, "notes_on_the_results": {"notes": ["By Löwdin's projections, Co's d orbitals hold 7.92 electrons, and dxy + dx²−y² − (dxz + dyz)/2 − dz² is +0.10, with z along the axis of Vzz. These counts move charge from anions to cations, so they compare only between sites with like neighbours, and to about 0.03 electron. A positive imbalance makes Vzz more positive, but uneven p orbitals, which aren't counted, often outweigh it.", "At La1, La2, Zn1 and Zn2, a coarser mesh of k-points may change the gradient by up to a quarter, or by 0.04 × 10²¹ V/m² where it is small.", "Where the asymmetry is near 1, Vzz's sign and axis say little."]}, "run_times": {"this_property": ["r²SCAN single point with electric field gradients, 2 runs (32 atoms, spin-polarised): 95 s (72 k-points) and 2.4 min (168 k-points) on 16 vCPUs (AMD EPYC).", "r²SCAN single point (32 atoms, 144 k-points, spin-polarised): 2.2 min on 16 vCPUs (AMD EPYC).", "Together these used 99 vCPU-minutes."]}}